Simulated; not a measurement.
{"property": "how strain changes a point defect's energies", "host": "rock-salt TiN", "formula": "TiN", "defect": "Cr on a site of Ti", "symbol": "Cr_Ti", "method": "Plane-wave PAW DFT, in a supercell of 128 sites with 6×6×6 k-points, Methfessel–Paxton smearing of 0.2 eV and the defect's own symmetry, at 0 K and without vibrations, dispersion or spin–orbit coupling. It started on that site and was rattled and relaxed, and no other site was searched. PBEsol relaxed the atoms to 0.005 eV/Å without strain, and to 0.01 at each strain of the series. r²SCAN and RPBE each moved the atoms again, without strain. Each method has its own lattice and elastic constants, and its cutoff's middle is 510 eV in PBEsol, 570 eV in r²SCAN and 510 eV in RPBE. Each relaxed cell was searched for lower electronic states of that symmetry. A strained one starts from the unstrained structure and magnetic order, so another form may come lower under strain. Dipoles come from the stress less the perfect supercell's, averaged over the defect's own symmetry.", "known_error": "On about 4×4×4 k-points the main method (PBEsol, or RPBE in Fe, Co and Ni) missed 63 measured volumes of solutes and vacancies in elemental metals by just over 25% of their mean size on average, with every clear sign right, which narrowly fails a mark that was set beforehand. It was worst in iron and for both vacancies that were checked, whose contractions came out about twice the measured ones. No compound was checked. The series' departures from straight lines depend on the k-mesh, and are unsure.", "definitions": "Strain and stress are positive in tension. The conventional cell's a lies along x and its b in the plane of x and y, and tensors are listed as xx, yy, zz, yz, xz and xy. The elastic dipole is minus the formation energy's slope in the strain, with the atoms' chemical potentials fixed. The relaxation volume is that energy's slope in the pressure, where 1 Å³ is 6.24 meV/GPa. It's the crystal's change of volume at a fixed number of sites. An atom's listed neighbours are only its nearest, and may leave out bonds that are over about a tenth longer. Under biaxial strain the crystal is a film on the named plane with a free face, and under uniaxial stress a bar along the named direction with free sides, both by linear elasticity.", "notes": [], "host_crystal": {"space_group": "Fm-3m", "a_b_c_Å": {"PBEsol": [4.204, 4.204, 4.204], "r²SCAN": [4.232, 4.232, 4.232], "RPBE": [4.274, 4.274, 4.274]}, "volume_per_atom_Å3": {"PBEsol": 9.29, "r²SCAN": 9.47, "RPBE": 9.76}, "bulk_modulus_GPa": {"PBEsol": 301, "r²SCAN": 296, "RPBE": 262}, "elastic_constants_in_PBEsol_GPa": {"C11": 644, "C12": 129, "C44": 173}}, "structure_in_PBEsol": {"point_group_within_0.04_Å": "m-3m", "in_words": "One Cr has 6 N at 2.08 Å, and lies on a site of Ti, which in the perfect crystal has 6 neighbours at a mean 2.10 Å. The largest moments, in μB, are 1.68 on Cr.", "nearest_atoms_Å": ["Cr 0.00 0.00 0.00", "N 2.08 0.00 0.00", "N 0.00 0.00 -2.08", "N 0.00 0.00 2.08", "N 0.00 -2.08 0.00", "N 0.00 2.08 0.00", "N -2.08 0.00 0.00"]}, "change_in_the_cell's_moment_μB": {"PBEsol": 1.5, "r²SCAN": 2.1, "RPBE": 1.8}, "guest's_moment_μB": {"PBEsol": 1.7, "r²SCAN": 2.3, "RPBE": 2.1}, "Bader_charges_and_volumes_in_PBEsol": "Cr +1.38 e and 8.2 Å³; the perfect host's N -1.73 e and 10.8 Å³; the perfect host's Ti +1.73 e and 7.8 Å³", "elastic_dipole_eV": {"PBEsol": [-3.5, -3.5, -3.5, 0.0, 0.0, 0.0], "r²SCAN": [-1.9, -1.9, -1.9, 0.0, 0.0, 0.0], "RPBE": [-2.3, -2.3, -2.3, 0.0, 0.0, 0.0]}, "relaxation_volume_Å3": {"PBEsol": -1.9, "r²SCAN": -1.0, "RPBE": -1.4}, "slopes_of_the_formation_energy": {"meV_per_%_of_biaxial_strain": {"(0 0 1)": {"PBEsol": 56, "r²SCAN": 30, "RPBE": 35}}, "meV_per_%_of_strain_under_uniaxial_stress": {"[1 0 0]": {"PBEsol": 23, "r²SCAN": 12, "RPBE": 14}}}, "agreement_of_the_methods": "Each of the defect's volumes and slopes has 3 methods. Of the 3 that aren't close to zero, they agree on every sign, and their range is a median 46% of the largest size.", "series_in_PBEsol": {"hydrostatic_pressure": {"volume_change_%": [-1.5, 0.0, 1.5], "pressure_GPa": [4.67, 0.0, -4.36], "defect": {"change_in_formation_energy_meV": [-54, 0, 50], "mean_distance_from_Cr_to_its_6_nearest_N_Å": [2.07, 2.08, 2.09]}}, "biaxial_strain_on_(0 0 1)": {"strain_%": [-2.0, -1.0, 0.0, 1.0, 2.0], "stress_GPa": [-16.43, -7.69, 0.0, 6.76, 12.67], "volume_change_per_unit_strain": 1.6, "defect": {"change_in_formation_energy_meV": [-129, -60, 0, 52, 95], "mean_distance_from_Cr_to_its_6_nearest_N_Å": [2.06, 2.07, 2.08, 2.091, 2.101]}}, "uniaxial_stress_along_[1 0 0]": {"strain_%": [-1.0, 0.0, 1.0], "stress_GPa": [-6.35, 0.0, 5.67], "volume_change_per_unit_strain": 0.67, "defect": {"change_in_formation_energy_meV": [-25, 0, 22], "mean_distance_from_Cr_to_its_6_nearest_N_Å": [2.076, 2.08, 2.085]}}}, "run_times": ["PBEsol relaxation, in the DFT code (128 atoms): 113 s on 32 vCPUs (AMD EPYC 9755).", "PBEsol relaxation and search for lower states of the perfect supercell, in the DFT code (128 atoms): 64 s on 32 vCPUs (AMD EPYC).", "PBEsol relaxation and search for lower states, in the DFT code (128 atoms): 364 s on 32 vCPUs (AMD EPYC 9755).", "PBEsol relaxations and searches for lower states under strain of the perfect supercell, in the DFT code, 3 runs (128 atoms): 137 to 483 s each on 32 vCPUs (AMD EPYC).", "PBEsol relaxations and searches for lower states under strain, in the DFT code, 3 runs (128 atoms): 414 to 2,203 s each on 32 vCPUs (Intel Xeon).", "r²SCAN relaxation and search for lower states of the perfect supercell, in the DFT code (128 atoms): 95 s on 32 vCPUs (AMD EPYC).", "r²SCAN relaxation and search for lower states, in the DFT code (128 atoms): 183 s on 32 vCPUs (AMD EPYC).", "RPBE relaxation and search for lower states of the perfect supercell, in the DFT code (128 atoms): 60 s on 32 vCPUs (AMD EPYC).", "RPBE relaxation and search for lower states, in the DFT code (128 atoms): 171 s on 32 vCPUs (Intel Xeon)."]}